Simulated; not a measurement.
{"formula": "GeS2", "space_group": "P4_2/nmc", "property": "point defect", "of": {"defect": "Ni on Ge's site"}, "method": {"name": "HSE06 supercell at one k-point, with the atoms held where r²SCAN+rVV10 left them after a search in PBEsol, and corrected for its size", "program": "VASP 6.6.1, with our DFT code for the band gap and the permittivities, and pydefect 0.10.1 for the correction", "known_error": "Twelve levels of V to Ni in five semiconductors, none an oxide or halide, lay 0.2 eV too near the valence band on average and up to 0.75."}, "notes": ["Charges from 0 to −4 were calculated, in a supercell of 48 atoms whose images lie 9.8 Å apart. There, at one mean-value k-point, away from Γ, VASP relaxed 25 defect structures with PBEsol, and then, with r²SCAN+rVV10, the best at each charge that the defect held. A relaxation stops, often at its first step in the second functional, once it is predicted to gain under 4 meV more in the first or 8 meV in the second, and that gain is counted. One that runs out of steps may have up to 50 meV left. The size correction (after Kumagai and Oba) uses a static permittivity of 5.2 to 10.1 by axis.", "Only the nearest neighbours are listed, so longer bonds may be left out.", "The remaining notes are on the crystal's structure and ground state.", "A real form can lie above another if it is made at high pressure or temperature. DFT can also misrank two forms, as r²SCAN puts rutile above anatase, and hcp Co above bcc.", "The gap in r²SCAN+rVV10 is typically 20 to 30% too narrow, by our tests."], "caution": "Some of these results are doubtful; see the notes after them.", "values": {"host_band_gap_eV": 2.26, "stable_charges": [0, -1, -2], "further_charges_may_be_stable": true, "transition_levels": [{"charges": "0/-1", "above_valence_band_eV": 0.86, "below_conduction_band_eV": 1.4}, {"charges": "-1/-2", "above_valence_band_eV": 1.4, "below_conduction_band_eV": 0.86}]}, "structure": {"origin_choice": 2, "cell": {"a": 3.476, "c": 11.006}, "sites": [["Ge", "2a", 0.75, 0.25, 0.75], ["S", "4d", 0.25, 0.25, 0.1221]], "relaxed_in": "r²SCAN+rVV10", "starting_structure": "a calculated one from the Materials Project"}, "ground_state": {"method": "r²SCAN+rVV10", "program": "our DFT code", "energy_above_hull_meV_per_atom": 26, "magnetic_order": "none"}, "notes_on_the_results": {"notes": ["VASP then ran HSE06 on three of the defect's structures and on the perfect cell, with the atoms held. Those are the states that were stable in r²SCAN or might become so, with any other spin that lay lowest in PBEsol but that neither of the two could hold, and the hybrid hasn't tested any other charge. The valence-band top is the perfect cell's highest level, moved by r²SCAN's step from its k-point to the true top, and the gap of 2.3 eV is HSE06's by our DFT code.", "As the Fermi level rises through the gap, the defect's charge goes from 0 to −1, then −2. (0/−1) lies 0.86 eV above the valence-band top and 1.40 eV below the conduction-band bottom. (−1/−2) lies 1.40 eV above the valence-band top and 0.86 eV below the conduction-band bottom. No positive state was found to be stable in the gap.", "Counting from the valence-band top, the study from r²SCAN+rVV10's energies, in the same gap, has (0/−1) at 1.04 eV; (−1/−2) at 1.78 eV.", "At a charge of −2, with two unpaired electrons and 84% of the atoms' spin on one Ni, it has 4 S at 2.23 Å, where Ge had 4 S at 2.24 Å. At a charge of −1, with three unpaired electrons and 60% of the atoms' spin on one Ni, it has 4 S at 2.18 to 2.21 Å, where Ge had 4 S at 2.24 Å. At a charge of 0, with four unpaired electrons and 48% of the atoms' spin on one Ni, it has 4 S at 2.17 Å, where Ge had 4 S at 2.24 Å.", "At a charge of −2, HSE06 leaves a force of 0.8 eV/Å, net of any in the perfect cell, on an atom, so that state might gain up to some tenths of an eV by relaxing.", "Where Ni has a partly filled d or f shell, its levels are less sure, since its structures and spins come from semilocal functionals, and a hybrid too can misplace such a shell. No run was made at a positive charge, since the search stops where PBEsol shows no level of the defect's own for more holes, so such a state isn't ruled out.", "The remaining notes are on the crystal's structure and ground state.", "The crystal lies 26 meV per atom above another structure of this formula, a measured one (COD 1528803) in space group I-42d, whose strongest bonds, judged by their lengths, form a three-dimensional network."]}, "run_times": {"this_property": ["Our DFT code, r²SCAN single point, 2 runs (6 atoms): 6 s (64 k-points) and 7 s (288 k-points) on 4 vCPUs (AMD EPYC).", "Our DFT code, r²SCAN single point with band energies, 2 runs (6 atoms, 64 k-points): 7 s (bands at 21 k-points) and 8 s (bands at 67 k-points) on 4 vCPUs (AMD EPYC).", "Our DFT code, HSE06 single point with band energies (6 atoms, 98 k-points, bands at 4 k-points): 30 s on 16 vCPUs (AMD EPYC).", "Our DFT code, r²SCAN single point with band energies (6 atoms, 144 k-points, bands at 4 k-points): 6 s on 4 vCPUs (AMD EPYC).", "Our DFT code, r²SCAN DFPT Γ-point phonons, permittivity and Born charges with their ground state (6 atoms, 128 k-points, 432-point k-mesh for the density and further k-points of its own for the field's response): 29 s on 16 vCPUs (AMD EPYC).", "pydefect, finite-size charge corrections, 26 runs: 2 to 3 s each on 4 vCPUs, summing to 67 s.", "Its runs, timed or not, include those on the perfect crystal, and the semilocal search for the defect's structures."]}}